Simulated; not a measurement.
{"material": "amorphous TeO₂", "defect": "interstitial C", "method": "These results are calculated by density functional theory, in the hybrid HSE06 unless a key names another functional. The film is modelled by 6 periodic cells, with no surface, which were chosen from 8 for a low energy and a wide gap. First the learned potential PET-MAD-S 1.6 quenched them from the melt at about 50 K/ps, with springs to keep hot anions from pairing. r²SCAN then aged each by keeping whichever of over 100 local disturbances lowered it, and r²SCAN+rVV10 relaxed it to zero stress. Plain r²SCAN then relaxed its atoms once more. Each site is a random hollow of a cell. The film only relaxes about the defect, and isn't melted or annealed with it, so an impurity that was there during growth may be bonded otherwise. The search can move the defect by a bond or more, and to another place at each charge. Our plane-wave PAW DFT code relaxed each charge at fixed volume and spin, first in r²SCAN (500 eV) from distorted starts and from the neighbouring charges' structures, and then in HSE06 (450 eV) from the best of those, at Γ. Spin–orbit coupling and zero-point motion are left out. Charged cells have Kumagai and Oba's correction, and vertical levels that of Gake et al., both in our own code, with the film's dielectric constants from perturbation theory in r²SCAN, at Γ in one to three of its cells. A carrier that is trapped away from the defect gets a point charge of its own, even in a neutral cell. Where such a neutral has one pair and no spin, the defect's point charge is shifted by the dipole of the ions' moves. With a distant carrier the correction is rough, and can be off by more than the error stated below.", "known_error": "In our tests, mostly on vacancies, H and main-group guests in oxides and nitrides, a site's thermodynamic level in HSE06 moved by 0.05 eV in VASP at the same structures (root mean square), by 0.2 in a cell four times as large, and by 0.2 with 60% more starts, which moved a mean of six sites by 0.1. Most hardly moved, and a few by 1 eV or more. Those starts moved HSE06's vertical levels by 0.4 eV, and formation energies in both HSE06 and r²SCAN by 0.2, apart from two sites in Si₃N₄. Where we compared them, HSE06's gaps of such cells lay from about 1.5 eV under measured ones (SiO₂ and AlN) to about 1 over (Nb₂O₅), so whether a level near an edge is in a real film's gap isn't settled.", "check_against_measurements": "In HSE06, eleven vertical levels in amorphous oxides were 0.9 eV from measured absorption, photoemission and detrapping energies (root mean square), which misses our bar of 0.6, though an absorption also has the attraction that these leave out. The error in a change was 1.2 eV, against 2.1 for predicting none. HSE06's thermodynamic levels in two silicate glasses failed against redox potentials in melts: under 80% of pairs were in order, and changes were worse than predicting none. A melt compensates each charge and these cells don't, and the errors follow the defect's charge, by about 1 eV for each unit.", "definitions": "A level is the Fermi level at which two relaxed charges are equal in energy, whatever barrier lies between them. A vertical level keeps the atoms of its first charge, and has no attraction between electron and hole. Each method's edges are its own highest filled and lowest empty levels of the same cell with nothing added. They can be tail states, and they and the film's own traps can lie on the miscoordinated atoms that a fast quench leaves. U is the level at which a charge gains an electron less that at which it loses one. It is given only at sites where every carrier is on or beside the defect, and the spin on the C changes in both steps with no bond between anions made or broken, so its mean needn't be the difference of the mean levels. A carrier counts as spread if under about half of it lies in a sphere of 15 atoms' volume. So small a cell can't hold a shallow, hydrogen-like state. A state with no unpaired electron is spin-restricted. Each method has its own state of each charge, which is the lowest that it found before any correction, except that one with a spread carrier has to be 0.7 eV lower to count, and one with a carrier trapped elsewhere 0.5 eV. Charges that weren't tried can be lower, as the film itself can trap further carriers. A bond is any contact within 0.45 Å of the covalent radii's sum that no third atom bridges at over 80°. But two cations, or two anions, that have two N or O neighbours in common count as bonded only if they share a filled orbital near the gap. Formation energies have the Fermi level at the method's own valence edge, and exchange atoms with graphite. They leave out what the glass itself gained, where undoing the defect shows a gain. If the C held all the change, its formal valence would be the charge.", "charges_tried": ["+4", "+3", "+2", "+1", "0", "−1", "−2", "−3", "−4"], "sites": 6, "levels": [{"charges": "+4/+3", "above_valence_edge_in_hse06_ev": {"mean": 2.32, "standard_deviation": 0.51, "sites": 6}, "below_conduction_edge_in_hse06_ev": {"mean": 1.61, "standard_deviation": 0.54, "sites": 6}, "above_valence_edge_by_site_in_hse06_ev": [1.36, 2.75, 2.68, 2.4, 2.16, 2.55], "above_valence_edge_where_all_carriers_are_on_or_beside_the_defect_in_hse06_ev": {"mean": 2.66, "standard_deviation": 0.1, "sites": 3}, "above_valence_edge_in_r2scan_ev": {"mean": 1.78, "standard_deviation": 0.49, "sites": 6}, "notes_on_hse06": ["At 3 of the 6 sites a carrier lies mainly on the film's atoms beyond the defect's first neighbours at charge +3, in a trap that the film has anyway or that the defect made.", "At 3 of the 6 sites the spin changes on the atoms beside the C, and hardly on the C itself."]}, {"charges": "+3/+2", "above_valence_edge_in_hse06_ev": {"mean": 1.36, "standard_deviation": 0.26, "sites": 6}, "below_conduction_edge_in_hse06_ev": {"mean": 2.56, "standard_deviation": 0.25, "sites": 6}, "above_valence_edge_by_site_in_hse06_ev": [1.75, 1.14, 1.1, 1.54, 1.46, 1.17], "above_valence_edge_where_all_carriers_are_on_or_beside_the_defect_in_hse06_ev": {"mean": 1.14, "standard_deviation": 0.03, "sites": 3}, "above_valence_edge_in_r2scan_ev": {"mean": 0.94, "standard_deviation": 0.23, "sites": 6}, "notes_on_hse06": ["At 3 of the 6 sites the spin changes on the atoms beside the C, and hardly on the C itself.", "At 2 of the 6 sites a carrier lies mainly on the film's atoms beyond the defect's first neighbours at charge +3, in a trap that the film has anyway or that the defect made.", "At 1 of the 6 sites a carrier lies mainly on the film's atoms beyond the defect's first neighbours at charge +3 and +2, in a trap that the film has anyway or that the defect made."]}, {"charges": "+2/+1", "above_valence_edge_in_hse06_ev": {"mean": 2.67, "standard_deviation": 0.41, "sites": 6}, "below_conduction_edge_in_hse06_ev": {"mean": 1.26, "standard_deviation": 0.45, "sites": 6}, "above_valence_edge_by_site_in_hse06_ev": [2.3, 2.77, 2.28, 2.38, 3.25, 3.02], "above_valence_edge_where_all_carriers_are_on_or_beside_the_defect_in_hse06_ev": {"mean": 2.77, "sites": 1}, "above_valence_edge_in_r2scan_ev": null, "notes_on_hse06": ["At 4 of the 6 sites a carrier lies mainly on the film's atoms beyond the defect's first neighbours at charge +1, in a trap that the film has anyway or that the defect made.", "At 1 of the 6 sites the spin changes on the atoms beside the C, and hardly on the C itself.", "At 1 of the 6 sites a carrier lies mainly on the film's atoms beyond the defect's first neighbours at charge +2, in a trap that the film has anyway or that the defect made."]}, {"charges": "+1/0", "above_valence_edge_in_hse06_ev": null, "below_conduction_edge_in_hse06_ev": null, "above_valence_edge_by_site_in_hse06_ev": [1.93, 1.36, 2.07, null, 2.14, 2.28], "above_valence_edge_where_all_carriers_are_on_or_beside_the_defect_in_hse06_ev": {"mean": 1.75, "standard_deviation": 0.55, "sites": 2}, "above_valence_edge_in_r2scan_ev": null, "notes_on_hse06": ["At 2 of the 6 sites a carrier lies mainly on the film's atoms beyond the defect's first neighbours at charge +1 and 0, in a trap that the film has anyway or that the defect made.", "At 2 of the 6 sites the spin changes on the atoms beside the C, and hardly on the C itself.", "At 1 of the 6 sites there is no value, as our model of point charges can't reliably place the carriers of charge 0.", "At 1 of the 6 sites neither charge is the lowest anywhere in the gap.", "At 1 of the 6 sites a carrier lies mainly on the film's atoms beyond the defect's first neighbours at charge +1, in a trap that the film has anyway or that the defect made."]}, {"charges": "0/−1", "above_valence_edge_in_hse06_ev": null, "below_conduction_edge_in_hse06_ev": null, "above_valence_edge_by_site_in_hse06_ev": [2.75, 2.91, 3.12, null, 3.01, null], "above_valence_edge_where_all_carriers_are_on_or_beside_the_defect_in_hse06_ev": {"mean": 3.01, "sites": 1}, "above_valence_edge_in_r2scan_ev": null, "notes_on_hse06": ["At 2 of the 6 sites a carrier lies mainly on the film's atoms beyond the defect's first neighbours at charge 0 and −1, in a trap that the film has anyway or that the defect made.", "At 1 of the 6 sites a carrier lies mainly on the film's atoms beyond the defect's first neighbours at charge −1, in a trap that the film has anyway or that the defect made.", "At 1 of the 6 sites there is no value, as our model of point charges can't reliably place the carriers of charge 0 and −1.", "At 1 of the 6 sites neither charge is the lowest anywhere in the gap.", "At 1 of the 6 sites the spin changes on the atoms beside the C, and hardly on the C itself.", "At 1 of the 6 sites there is no value, as our model of point charges can't reliably place the carriers of charge −1."]}, {"charges": "−1/−2", "above_valence_edge_in_hse06_ev": null, "below_conduction_edge_in_hse06_ev": null, "above_valence_edge_by_site_in_hse06_ev": [2.04, 1.96, null, null, 2.1, null], "above_valence_edge_where_all_carriers_are_on_or_beside_the_defect_in_hse06_ev": {"mean": 2.1, "sites": 1}, "above_valence_edge_in_r2scan_ev": null, "notes_on_hse06": ["At 2 of the 6 sites a carrier lies mainly on the film's atoms beyond the defect's first neighbours at charge −1 and −2, in a trap that the film has anyway or that the defect made.", "At 1 of the 6 sites there is no value, as our model of point charges can't reliably place the carriers of charge −2.", "At 1 of the 6 sites there is no value, as our model of point charges can't reliably place the carriers of charge −1 and −2.", "At 1 of the 6 sites neither charge is the lowest anywhere in the gap.", "At 1 of the 6 sites the spin changes on the atoms beside the C, and hardly on the C itself.", "At 1 of the 6 sites there is no value, as our model of point charges can't reliably place the carriers of charge −1."]}, {"charges": "−2/−3", "above_valence_edge_in_hse06_ev": null, "below_conduction_edge_in_hse06_ev": null, "above_valence_edge_by_site_in_hse06_ev": [2.85, 3.05, null, null, 2.46, 3.01], "above_valence_edge_in_r2scan_ev": null, "notes_on_hse06": ["At 3 of the 6 sites a carrier lies mainly on the film's atoms beyond the defect's first neighbours at charge −2 and −3, in a trap that the film has anyway or that the defect made.", "At 1 of the 6 sites there is no value, as our model of point charges can't reliably place the carriers of charge −2.", "At 1 of the 6 sites there is no value, as our model of point charges can't reliably place the carriers of charge −2 and −3.", "At 1 of the 6 sites neither charge is the lowest anywhere in the gap.", "At 1 of the 6 sites a carrier lies mainly on the film's atoms beyond the defect's first neighbours at charge −3, in a trap that the film has anyway or that the defect made."]}, {"charges": "−3/−4", "above_valence_edge_in_hse06_ev": null, "below_conduction_edge_in_hse06_ev": null, "above_valence_edge_by_site_in_hse06_ev": [null, 2.43, null, null, 2.3, 2.47], "above_valence_edge_in_r2scan_ev": null, "notes_on_hse06": ["At 3 of the 6 sites a carrier lies mainly on the film's atoms beyond the defect's first neighbours at charge −3 and −4, in a trap that the film has anyway or that the defect made.", "At 2 of the 6 sites there is no value, as our model of point charges can't reliably place the carriers of charge −4.", "At 1 of the 6 sites there is no value, as our model of point charges can't reliably place the carriers of charge −3 and −4."]}, {"charges": "+4/+2", "above_valence_edge_in_hse06_ev": {"mean": 1.84, "standard_deviation": 0.15, "sites": 6}, "below_conduction_edge_in_hse06_ev": {"mean": 2.08, "standard_deviation": 0.19, "sites": 6}, "above_valence_edge_by_site_in_hse06_ev": [1.56, 1.95, 1.89, 1.97, 1.81, 1.86], "above_valence_edge_where_all_carriers_are_on_or_beside_the_defect_in_hse06_ev": {"mean": 1.85, "standard_deviation": 0.17, "sites": 5}, "above_valence_edge_in_r2scan_ev": {"mean": 1.36, "standard_deviation": 0.17, "sites": 6}, "notes_on_hse06": ["At 1 of the 6 sites a carrier lies mainly on the film's atoms beyond the defect's first neighbours at charge +2, in a trap that the film has anyway or that the defect made."]}, {"charges": "+2/0", "above_valence_edge_in_hse06_ev": null, "below_conduction_edge_in_hse06_ev": null, "above_valence_edge_by_site_in_hse06_ev": [2.11, 2.06, 2.17, null, 2.7, 2.65], "above_valence_edge_where_all_carriers_are_on_or_beside_the_defect_in_hse06_ev": {"mean": 2.36, "standard_deviation": 0.41, "sites": 2}, "above_valence_edge_in_r2scan_ev": {"mean": 1.75, "standard_deviation": 0.18, "sites": 6}, "notes_on_hse06": ["At 2 of the 6 sites a carrier lies mainly on the film's atoms beyond the defect's first neighbours at charge 0, in a trap that the film has anyway or that the defect made.", "At 1 of the 6 sites there is no value, as our model of point charges can't reliably place the carriers of charge 0.", "At 1 of the 6 sites a carrier lies mainly on the film's atoms beyond the defect's first neighbours at charge +2, in a trap that the film has anyway or that the defect made."]}, {"charges": "0/−2", "above_valence_edge_in_hse06_ev": null, "below_conduction_edge_in_hse06_ev": null, "above_valence_edge_by_site_in_hse06_ev": [2.39, 2.44, null, null, 2.55, 2.41], "above_valence_edge_where_all_carriers_are_on_or_beside_the_defect_in_hse06_ev": {"mean": 2.55, "sites": 1}, "above_valence_edge_in_r2scan_ev": null, "notes_on_hse06": ["At 2 of the 6 sites a carrier lies mainly on the film's atoms beyond the defect's first neighbours at charge −2, in a trap that the film has anyway or that the defect made.", "At 1 of the 6 sites a carrier lies mainly on the film's atoms beyond the defect's first neighbours at charge 0 and −2, in a trap that the film has anyway or that the defect made.", "At 1 of the 6 sites there is no value, as our model of point charges can't reliably place the carriers of charge −2.", "At 1 of the 6 sites there is no value, as our model of point charges can't reliably place the carriers of charge 0 and −2.", "At 1 of the 6 sites neither charge is the lowest anywhere in the gap."]}, {"charges": "−2/−4", "above_valence_edge_in_hse06_ev": null, "below_conduction_edge_in_hse06_ev": null, "above_valence_edge_by_site_in_hse06_ev": [null, 2.74, null, null, 2.38, 2.74], "above_valence_edge_in_r2scan_ev": null, "notes_on_hse06": ["At 2 of the 6 sites a carrier lies mainly on the film's atoms beyond the defect's first neighbours at charge −2 and −4, in a trap that the film has anyway or that the defect made.", "At 2 of the 6 sites there is no value, as our model of point charges can't reliably place the carriers of charge −2 and −4.", "At 1 of the 6 sites there is no value, as our model of point charges can't reliably place the carriers of charge −4.", "At 1 of the 6 sites a carrier lies mainly on the film's atoms beyond the defect's first neighbours at charge −4, in a trap that the film has anyway or that the defect made."]}, {"charges": "+2/−2", "above_valence_edge_in_hse06_ev": null, "below_conduction_edge_in_hse06_ev": null, "above_valence_edge_by_site_in_hse06_ev": [2.25, 2.25, null, null, 2.62, 2.53], "above_valence_edge_in_r2scan_ev": null, "notes_on_hse06": ["At 3 of the 6 sites a carrier lies mainly on the film's atoms beyond the defect's first neighbours at charge −2, in a trap that the film has anyway or that the defect made.", "At 2 of the 6 sites there is no value, as our model of point charges can't reliably place the carriers of charge −2.", "At 1 of the 6 sites a carrier lies mainly on the film's atoms beyond the defect's first neighbours at charge +2, in a trap that the film has anyway or that the defect made."]}, {"charges": "0/−4", "above_valence_edge_in_hse06_ev": null, "below_conduction_edge_in_hse06_ev": null, "above_valence_edge_by_site_in_hse06_ev": [null, 2.59, null, null, 2.47, 2.58], "above_valence_edge_in_r2scan_ev": null, "notes_on_hse06": ["At 3 of the 6 sites a carrier lies mainly on the film's atoms beyond the defect's first neighbours at charge −4, in a trap that the film has anyway or that the defect made.", "At 2 of the 6 sites there is no value, as our model of point charges can't reliably place the carriers of charge −4.", "At 1 of the 6 sites there is no value, as our model of point charges can't reliably place the carriers of charge 0 and −4."]}, {"charges": "+2/−4", "above_valence_edge_in_hse06_ev": null, "below_conduction_edge_in_hse06_ev": null, "above_valence_edge_by_site_in_hse06_ev": [null, 2.41, null, null, 2.54, 2.6], "above_valence_edge_in_r2scan_ev": null, "notes_on_hse06": ["At 3 of the 6 sites there is no value, as our model of point charges can't reliably place the carriers of charge −4.", "At 2 of the 6 sites a carrier lies mainly on the film's atoms beyond the defect's first neighbours at charge −4, in a trap that the film has anyway or that the defect made.", "At 1 of the 6 sites a carrier lies mainly on the film's atoms beyond the defect's first neighbours at charge +2 and −4, in a trap that the film has anyway or that the defect made."]}], "vertical_levels": [{"from_charge": "+4", "to_charge": "+3", "above_valence_edge_in_hse06_ev": {"mean": 3.15, "sites": 1}, "below_conduction_edge_in_hse06_ev": {"mean": 0.85, "sites": 1}, "above_valence_edge_by_site_in_hse06_ev": [3.15, null, null, null, null, null], "notes_on_hse06": ["At 5 of the 6 sites there is no value, as a carrier lay away from the defect, the orbital nearest the gap wasn't the defect's, the changed state wasn't found on it, or a calculation failed. Any mean leaves such sites out."]}, {"from_charge": "+3", "to_charge": "+4", "above_valence_edge_in_hse06_ev": {"mean": -0.22, "standard_deviation": 0.19, "sites": 3}, "below_conduction_edge_in_hse06_ev": {"mean": 4.13, "standard_deviation": 0.17, "sites": 3}, "above_valence_edge_by_site_in_hse06_ev": [null, -0.18, -0.05, null, null, -0.42], "notes_on_hse06": ["At 3 of the 6 sites there is no value, as a carrier lay away from the defect, the orbital nearest the gap wasn't the defect's, the changed state wasn't found on it, or a calculation failed. Any mean leaves such sites out.", "At 3 of the 6 sites it lies within the valence band."]}, {"from_charge": "+3", "to_charge": "+2", "above_valence_edge_in_hse06_ev": {"mean": 2.28, "standard_deviation": 0.1, "sites": 3}, "below_conduction_edge_in_hse06_ev": {"mean": 1.63, "standard_deviation": 0.09, "sites": 3}, "above_valence_edge_by_site_in_hse06_ev": [null, 2.17, 2.3, null, null, 2.37], "notes_on_hse06": ["At 3 of the 6 sites there is no value, as a carrier lay away from the defect, the orbital nearest the gap wasn't the defect's, the changed state wasn't found on it, or a calculation failed. Any mean leaves such sites out."]}, {"from_charge": "+2", "to_charge": "+3", "above_valence_edge_in_hse06_ev": {"mean": 0.3, "standard_deviation": 0.18, "sites": 4}, "below_conduction_edge_in_hse06_ev": {"mean": 3.61, "standard_deviation": 0.19, "sites": 4}, "above_valence_edge_by_site_in_hse06_ev": [null, 0.22, 0.13, 0.56, null, 0.3], "notes_on_hse06": ["At 2 of the 6 sites there is no value, as a carrier lay away from the defect, the orbital nearest the gap wasn't the defect's, the changed state wasn't found on it, or a calculation failed. Any mean leaves such sites out."]}, {"from_charge": "+1", "to_charge": "+2", "above_valence_edge_in_hse06_ev": {"mean": 1.42, "sites": 1}, "below_conduction_edge_in_hse06_ev": {"mean": 2.45, "sites": 1}, "above_valence_edge_by_site_in_hse06_ev": [null, null, null, null, 1.42, null], "notes_on_hse06": ["At 5 of the 6 sites there is no value, as a carrier lay away from the defect, the orbital nearest the gap wasn't the defect's, the changed state wasn't found on it, or a calculation failed. Any mean leaves such sites out."]}, {"from_charge": "+1", "to_charge": "0", "above_valence_edge_in_hse06_ev": {"mean": 2.6, "sites": 1}, "below_conduction_edge_in_hse06_ev": {"mean": 1.3, "sites": 1}, "above_valence_edge_by_site_in_hse06_ev": [null, 2.6, null, null, null, null], "notes_on_hse06": ["At 5 of the 6 sites there is no value, as a carrier lay away from the defect, the orbital nearest the gap wasn't the defect's, the changed state wasn't found on it, a calculation failed, or a relaxed state is in doubt. Any mean leaves such sites out."]}, {"from_charge": "0", "to_charge": "+1", "above_valence_edge_in_hse06_ev": {"mean": 0.29, "standard_deviation": 0.03, "sites": 2}, "below_conduction_edge_in_hse06_ev": {"mean": 3.61, "standard_deviation": 0.04, "sites": 2}, "above_valence_edge_by_site_in_hse06_ev": [null, 0.31, null, null, null, 0.27], "notes_on_hse06": ["At 4 of the 6 sites there is no value, as a carrier lay away from the defect, the orbital nearest the gap wasn't the defect's, the changed state wasn't found on it, a calculation failed, or a relaxed state is in doubt. Any mean leaves such sites out."]}, {"from_charge": "−1", "to_charge": "−2", "above_valence_edge_in_hse06_ev": {"mean": 3.16, "sites": 1}, "below_conduction_edge_in_hse06_ev": {"mean": 0.71, "sites": 1}, "above_valence_edge_by_site_in_hse06_ev": [null, null, null, null, 3.16, null], "notes_on_hse06": ["At 5 of the 6 sites there is no value, as a carrier lay away from the defect, the orbital nearest the gap wasn't the defect's, the changed state wasn't found on it, a calculation failed, or a relaxed state is in doubt. Any mean leaves such sites out."]}, {"from_charge": "−2", "to_charge": "−1", "above_valence_edge_in_hse06_ev": {"mean": 1.43, "sites": 1}, "below_conduction_edge_in_hse06_ev": {"mean": 2.45, "sites": 1}, "above_valence_edge_by_site_in_hse06_ev": [null, null, null, null, 1.43, null], "notes_on_hse06": ["At 5 of the 6 sites there is no value, as a carrier lay away from the defect, the orbital nearest the gap wasn't the defect's, the changed state wasn't found on it, a calculation failed, or a relaxed state is in doubt. Any mean leaves such sites out."]}], "states_in_hse06": [{"charge": "+4", "sites_where_it_is_the_lowest_of_the_charges_tried_somewhere_in_the_gap": 2, "sites_where_the_lowest_charge_is_unknown_as_one_has_no_energy": 4, "sites_by_unpaired_electrons": {"0": 6}, "bonds_of_the_added_C": {"O": {"mean_number": 3.0, "mean_length_angstrom": 1.28}}, "formation_energy_in_r2scan_ev": {"mean": -5.22, "standard_deviation": 0.9, "sites": 6}}, {"charge": "+3", "sites_by_where_its_carriers_lie": {"some trapped elsewhere in the film": 3, "on or beside the defect": 3}, "sites_where_it_is_the_lowest_of_the_charges_tried_somewhere_in_the_gap": 0, "sites_where_the_lowest_charge_is_unknown_as_one_has_no_energy": 4, "sites_by_unpaired_electrons": {"1": 6}, "sites_by_element_with_most_spin": {"Te": 6}, "the_guests_spin_and_bonds_are_of": "the 3 of these sites with no carrier elsewhere", "spin_on_the_added_C_where_the_state_has_unpaired_electrons": {"mean": 0.0, "standard_deviation": 0.0, "sites": 3}, "bonds_of_the_added_C": {"O": {"mean_number": 3.0, "mean_length_angstrom": 1.28}}, "formation_energy_in_r2scan_ev": {"mean": -3.44, "standard_deviation": 0.59, "sites": 6}}, {"charge": "+2", "sites_by_where_its_carriers_lie": {"on or beside the defect": 5, "some trapped elsewhere in the film": 1}, "sites_where_it_is_the_lowest_of_the_charges_tried_somewhere_in_the_gap": 2, "sites_where_the_lowest_charge_is_unknown_as_one_has_no_energy": 4, "sites_by_unpaired_electrons": {"0": 6}, "the_guests_spin_and_bonds_are_of": "the 5 of these sites with no carrier elsewhere", "bonds_of_the_added_C": {"O": {"mean_number": 3.0, "mean_length_angstrom": 1.3}, "Te": {"mean_number": 0.2, "mean_length_angstrom": 2.24}}, "formation_energy_in_r2scan_ev": {"mean": -2.5, "standard_deviation": 0.68, "sites": 6}}, {"charge": "+1", "sites_by_where_its_carriers_lie": {"some trapped elsewhere in the film": 4, "on or beside the defect": 2}, "sites_where_it_is_the_lowest_of_the_charges_tried_somewhere_in_the_gap": 0, "sites_where_the_lowest_charge_is_unknown_as_one_has_no_energy": 4, "sites_by_unpaired_electrons": {"1": 6}, "sites_by_element_with_most_spin": {"Te": 6}, "the_guests_spin_and_bonds_are_of": "the 2 of these sites with no carrier elsewhere", "spin_on_the_added_C_where_the_state_has_unpaired_electrons": {"mean": 0.0, "standard_deviation": 0.0, "sites": 2}, "bonds_of_the_added_C": {"O": {"mean_number": 3.0, "mean_length_angstrom": 1.28}}, "formation_energy_in_r2scan_ev": null}, {"charge": "0", "sites_by_where_its_carriers_lie": {"some trapped elsewhere in the film": 3, "on or beside the defect": 3}, "sites_where_it_is_the_lowest_of_the_charges_tried_somewhere_in_the_gap": 1, "sites_where_the_lowest_charge_is_unknown_as_one_has_no_energy": 4, "sites_by_unpaired_electrons": {"0": 6}, "the_guests_spin_and_bonds_are_of": "the 3 of these sites with no carrier elsewhere", "bonds_of_the_added_C": {"O": {"mean_number": 2.3, "mean_length_angstrom": 1.25}, "Te": {"mean_number": 0.7, "mean_length_angstrom": 2.19}}, "formation_energy_in_r2scan_ev": {"mean": 1.0, "standard_deviation": 0.56, "sites": 6}}, {"charge": "−1", "sites_by_where_its_carriers_lie": {"some trapped elsewhere in the film": 5, "on or beside the defect": 1}, "sites_where_it_is_the_lowest_of_the_charges_tried_somewhere_in_the_gap": 0, "sites_where_the_lowest_charge_is_unknown_as_one_has_no_energy": 4, "sites_by_unpaired_electrons": {"1": 6}, "sites_by_element_with_most_spin": {"Te": 6}, "the_guests_spin_and_bonds_are_of": "the 1 of these sites with no carrier elsewhere", "spin_on_the_added_C_where_the_state_has_unpaired_electrons": {"mean": 0.03, "sites": 1}, "bonds_of_the_added_C": {"O": {"mean_number": 2.0, "mean_length_angstrom": 1.25}, "Te": {"mean_number": 1.0, "mean_length_angstrom": 2.16}}, "formation_energy_in_r2scan_ev": null}, {"charge": "−2", "sites_by_where_its_carriers_lie": {"some trapped elsewhere in the film": 5, "on or beside the defect": 1}, "sites_where_it_is_the_lowest_of_the_charges_tried_somewhere_in_the_gap": 1, "sites_where_the_lowest_charge_is_unknown_as_one_has_no_energy": 4, "sites_by_unpaired_electrons": {"0": 6}, "the_guests_spin_and_bonds_are_of": "the 1 of these sites with no carrier elsewhere", "bonds_of_the_added_C": {"O": {"mean_number": 2.0, "mean_length_angstrom": 1.29}, "Te": {"mean_number": 1.0, "mean_length_angstrom": 2.07}}, "formation_energy_in_r2scan_ev": null}, {"charge": "−3", "sites_by_where_its_carriers_lie": {"some trapped elsewhere in the film": 6}, "sites_where_it_is_the_lowest_of_the_charges_tried_somewhere_in_the_gap": 0, "sites_where_the_lowest_charge_is_unknown_as_one_has_no_energy": 4, "sites_by_unpaired_electrons": {"1": 6}, "sites_by_element_with_most_spin": {"Te": 6}, "spin_on_the_added_C_where_the_state_has_unpaired_electrons": {"mean": 0.0, "standard_deviation": 0.0, "sites": 6}, "bonds_of_the_added_C": {"O": {"mean_number": 2.8, "mean_length_angstrom": 1.27}, "Te": {"mean_number": 0.2, "mean_length_angstrom": 2.17}}, "formation_energy_in_r2scan_ev": null}, {"charge": "−4", "sites_by_where_its_carriers_lie": {"some trapped elsewhere in the film": 6}, "sites_where_it_is_the_lowest_of_the_charges_tried_somewhere_in_the_gap": 2, "sites_where_the_lowest_charge_is_unknown_as_one_has_no_energy": 4, "sites_by_unpaired_electrons": {"0": 6}, "bonds_of_the_added_C": {"O": {"mean_number": 2.7, "mean_length_angstrom": 1.26}, "Te": {"mean_number": 0.2, "mean_length_angstrom": 2.2}}, "formation_energy_in_r2scan_ev": null}], "film": {"cells": 6, "atoms_in_a_cell": {"O": 68, "Te": 34}, "atoms_of_all_its_cells_by_number_of_bonds_in_r2scan": {"O": {"1": 22, "2": 363, "3": 23}, "Te": {"3": 36, "4": 129, "5": 39}}, "density_in_r2scan_rvv10_g_per_cm3": 5.56, "static_dielectric_constant_in_r2scan": 26.13, "electronic_dielectric_constant_in_r2scan": 4.64, "gap_in_hse06_ev": 3.92, "gap_in_r2scan_ev": 3.1, "cells_found_to_trap_one_hole_stably_with_nothing_added_in_hse06": "6 of 6", "level_of_that_hole_above_valence_edge_in_hse06_ev": {"mean": 0.71, "standard_deviation": 0.07, "sites": 6}, "cells_found_to_trap_one_electron_stably_with_nothing_added_in_hse06": "6 of 6", "level_of_that_electron_above_valence_edge_in_hse06_ev": {"mean": 3.03, "standard_deviation": 0.13, "sites": 6}}, "run_times": ["a batch of r²SCAN relaxations in our DFT code, 542 runs (102 to 103 atoms): 14 to 1,535 s each on 16 vCPUs (AMD EPYC, Intel Xeon).", "a batch of HSE06 relaxations in our DFT code, 73 runs (102 to 103 atoms): 68 to 1,086 s each on 16 vCPUs (AMD EPYC).", "a batch of HSE06 single points in our DFT code, 6 runs (103 atoms): 94 to 433 s each on 16 vCPUs (AMD EPYC)."]}